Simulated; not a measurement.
{"formula": "Y2Ti4Al3N3", "space_group": "C2/c", "property": "plasma frequency and Fermi velocity", "method": {"name": "r²SCAN", "program": "The DFT code and BoltzTraP2 26.3.1", "known_error": "In our tests on 28 metals, its plasma frequencies missed the measured ones by 13% in the median and were mostly too high, most of all in the magnets Fe and FeSn, at 1.7 and 2.6 times the measured."}, "notes": ["BoltzTraP2 interpolated the bands from 3852 irreducible k-points. The sums over the Fermi surface are at 300 K, without spin–orbit coupling. The plasma frequency is Drude's, unscreened. All electrons are taken to have one mean free path λ, which isn't calculated. Correlations that make electrons heavier are left out."], "values": {"plasma_frequency_eV": 2.36, "rms_fermi_velocity_1e5_m_per_s": 2.51, "resistivity_times_mean_free_path_1e-16_ohm_m2": 23.6, "lowest_plasma_frequency_eV": 1.65, "highest_plasma_frequency_eV": 2.84, "resistivity_times_mean_free_path_along_best_axis_1e-16_ohm_m2": 17.4, "resistivity_times_mean_free_path_along_worst_axis_1e-16_ohm_m2": 41.5}, "structure": {"cell": {"a": 9.481, "b": 5.471, "c": 14.098, "beta": 102.97}, "sites": [["Y", "8f", 0.0431, 0.0809, 0.887], ["Ti", "8f", 0.1082, 0.4078, 0.075], ["Ti", "8f", 0.2296, 0.4206, 0.425], ["Al", "4e", 0, 0.4272, 0.25], ["Al", "8f", 0.2453, 0.1614, 0.2506], ["N", "4c", 0.25, 0.25, 0], ["N", "8f", 0.0868, 0.2606, 0.4999]], "relaxed_in": "r²SCAN", "starting_structure": "a calculated one from the Open Quantum Materials Database"}, "ground_state": {"method": "r²SCAN", "program": "dft", "energy_above_hull_meV_per_atom": 0, "magnetic_order": "none"}, "notes_on_the_results": {"notes": ["The plasma frequency is 2.84 eV at 10° from a, 2.44 along b and 1.65 at 10° from the normal to the ab plane, with a root mean square of 2.36. On their own k-mesh, these sums have 0.50 states per eV and atom at the Fermi level.", "The resistivity times λ is 17.4 × 10⁻¹⁶ Ω m² at 9° from a, 21.8 along b and 41.5 at 9° from the normal to the ab plane, with a harmonic mean of 23.6."]}, "run_times": {"this_property": ["r²SCAN single point with band energies, 13 runs (24 atoms, 147 k-points): from 18 s (bands at 64 k-points) to 76 s (bands at 963 k-points) on 16 vCPUs (AMD EPYC), summing to 11 min.", "BoltzTraP2, band interpolation and Boltzmann transport, 4 runs (24 atoms, 9 bands): from 3 s (64 irreducible k-points) to 9 s (1,214 irreducible k-points) on 4 vCPUs (AMD EPYC), summing to 18 s.", "BoltzTraP2, band interpolation and Boltzmann transport (24 atoms, 9 bands, 3,852 irreducible k-points): 32 s on 32 vCPUs (AMD EPYC).", "Together these used 3.1 vCPU-hours."]}}